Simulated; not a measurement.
{"formula": "Na3LaTi2Nb2O12", "space_group": "C2", "property": "electric field gradients and quadrupole couplings", "method": {"name": "r²SCAN", "program": "dft", "known_error": "In our tests on 74 crystals, 83 quadrupole couplings of various elements lay typically 10% from the measured ones, and within 25% four times in five, though small ones can be far off."}, "notes": ["The gradients are for atoms at rest. Vzz is the tensor's principal value of largest size. A coupling is the size of eQVzz/h, for the isotope's tabulated quadrupole moment Q (Stone, IAEA, INDC(NDS)-0833, 2021). A site's number counts its element's sites in the structure's order.", "The remaining notes are on the crystal's structure and ground state.", "The gap in r²SCAN is typically 20 to 30% too narrow, by our tests."], "caution": "Some of these results are doubtful; see the notes after them.", "structure": {"cell": {"a": 7.685, "b": 7.943, "c": 7.782, "beta": 90.14}, "sites": [["Na", "2a", 0, 0, 0], ["Na", "2a", 0, 0.4735, 0], ["Na", "2b", 0, 0.4676, 0.5], ["La", "2b", 0, 0.9815, 0.5], ["Ti", "4c", 0.2467, 0.7306, 0.7491], ["Nb", "4c", 0.2466, 0.7341, 0.2391], ["O", "4c", 0.0005, 0.2176, 0.2887], ["O", "4c", 0.0023, 0.7948, 0.7755], ["O", "4c", 0.2179, 0.5023, 0.2571], ["O", "4c", 0.2146, 0.2473, 0.0029], ["O", "4c", 0.2215, 0.5039, 0.7412], ["O", "4c", 0.2173, 0.7581, 0.5015]], "relaxed_in": "r²SCAN", "starting_structure": "a calculated one from the Alexandria database"}, "values": {"sites": {"Na1": {"Vzz_1e21_V_per_m2": 0.9, "asymmetry": 0.62, "Vzz_axis": "along a", "isotope": "23Na", "quadrupole_coupling_size_MHz": 2.26, "highest_NQR_line_MHz": 1.2}, "Na2": {"Vzz_1e21_V_per_m2": -0.42, "asymmetry": 0.43, "Vzz_axis": "at 48° to its shortest bond (to O)", "isotope": "23Na", "quadrupole_coupling_size_MHz": 1.06, "highest_NQR_line_MHz": 0.547}, "Na3": {"Vzz_1e21_V_per_m2": -0.52, "asymmetry": 0.98, "isotope": "23Na", "quadrupole_coupling_size_MHz": 1.3, "highest_NQR_line_MHz": 0.744}, "La": {"Vzz_1e21_V_per_m2": -13.1, "asymmetry": 0.95, "isotope": "139La", "quadrupole_coupling_size_MHz": 65.4, "highest_NQR_line_MHz": 12.7}, "Ti": {"Vzz_1e21_V_per_m2": 1.37, "asymmetry": 0.18, "isotope": "49Ti", "quadrupole_coupling_size_MHz": 8.21, "highest_NQR_line_MHz": 1.75}, "Nb": {"Vzz_1e21_V_per_m2": 3.85, "asymmetry": 0.08, "isotope": "93Nb", "quadrupole_coupling_size_MHz": 29.8, "highest_NQR_line_MHz": 4.96}, "O1": {"Vzz_1e21_V_per_m2": 2.26, "asymmetry": 0.61, "isotope": "17O", "quadrupole_coupling_size_MHz": 1.4, "highest_NQR_line_MHz": 0.395}, "O2": {"Vzz_1e21_V_per_m2": -2.3, "asymmetry": 0.76, "isotope": "17O", "quadrupole_coupling_size_MHz": 1.42, "highest_NQR_line_MHz": 0.391}, "O3": {"Vzz_1e21_V_per_m2": -1.56, "asymmetry": 0.79, "isotope": "17O", "quadrupole_coupling_size_MHz": 0.963, "highest_NQR_line_MHz": 0.264}, "O4": {"Vzz_1e21_V_per_m2": 1.18, "asymmetry": 0.28, "isotope": "17O", "quadrupole_coupling_size_MHz": 0.73, "highest_NQR_line_MHz": 0.216}, "O5": {"Vzz_1e21_V_per_m2": -1.76, "asymmetry": 0.17, "isotope": "17O", "quadrupole_coupling_size_MHz": 1.09, "highest_NQR_line_MHz": 0.325}, "O6": {"Vzz_1e21_V_per_m2": -2.51, "asymmetry": 0.88, "isotope": "17O", "quadrupole_coupling_size_MHz": 1.55, "highest_NQR_line_MHz": 0.419}}}, "ground_state": {"method": "r²SCAN", "program": "dft", "energy_above_hull_meV_per_atom": 16, "magnetic_order": "none"}, "notes_on_the_results": {"notes": ["Where the asymmetry is near 1, Vzz's sign and axis say little."]}, "run_times": {"this_property": ["r²SCAN single point with electric field gradients (20 atoms, 150 k-points): 16 s on 16 vCPUs (Intel Xeon)."]}}